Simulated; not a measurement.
{"property": "adsorption energy", "adsorbate": "SiH2", "adsorbate_name": "silylene", "adsorbate_formula": "H2Si", "surface": "bare anatase TiO₂(101)", "series": ["Adsorption of SiHx on bare anatase TiO₂(101), changing the number of H", "Adsorption of SiH2 on bare oxides, changing the oxide"], "definition": "The energy of the slab with one adsorbate, less those of the relaxed clean slab and the free adsorbate, so that a negative one means binding. It has no zero-point, thermal or spin–orbit term.", "method": "Plane-wave PAW DFT, with a dipole correction and Gaussian smearing of 0.01 eV, extrapolated to none. r²SCAN+rVV10 relaxed the slabs at a cutoff of 570 eV with the Γ point. rev-vdW-DF2, RPBE-D3 and HSE06-D3 are self-consistent single points on those structures, at 510 eV. D3 is the dftd3 library's, with zero damping for RPBE and Becke–Johnson damping for HSE06. The free adsorbate is in a box, at Γ. The DFT code's cutoffs are the middle of a smooth edge, and its single points have its search for lower electronic states. The slab's runs have no spin, and that with the adsorbate was tested for a magnetic state. This state may have a partly filled band, so it and the clean slab also had single points with a Γ-centred 3×3 mesh. Those raise its energy in r²SCAN+rVV10 by 0.24 eV (6% of the first value), and give the values here. A rise from filling a band belongs to this coverage, and would be smaller for a more dilute adsorbate. The structures were relaxed on the first mesh, from which the levels, moments and other properties come too.", "slab": "The slab was cut from the bulk crystal, with 4 corrugated layers, of which the lowest is held. Its back is bare and relaxed. Its cell has 96 O and 48 Ti, and one adsorbate on one side, which is 0.86 per nm².", "search": "The learned potential PET-MAD with D3 proposed poses from 80 starts and 24 further moves. DFT took a few steps in 2 trials, and went on to relax 1. The search was for the whole molecule, and didn't look for its reactions, whose products may lie much lower. Starts were put in contact, so a barrier may lie between the gas and a structure here.", "known_errors": "Against 25 measured energies of small molecules on bare MgO, TiO₂ and ZnO, r²SCAN+rVV10 passed our check. It missed them by 0.12 eV on average (20% of their mean), always binding too strongly, and changes between like cases by 0.08 eV (23%). The other methods' errors in the energies were 9% in rev-vdW-DF2, 17% in RPBE-D3, 24% in HSE06-D3 and 19% in ωB97M-V. None of those adsorbates had Si, so this case counts as unchecked. In 76 adsorptions of molecules on silicon and, less often, its oxide and nitride, mostly weak ones, the mean differences from our values corrected to CCSD(T) were 8% (0.05 eV) for r²SCAN+rVV10, 10% for rev-vdW-DF2, 12% for ωB97M-V, 15% for RPBE-D3 and 17% for HSE06-D3. In 70 random cases, two searches that were at least as thorough as this one differed by over 0.05 eV in five (by up to 1.2 eV, or about 50%), and in a sixth only one of them found a minimum with the molecule whole. So a lower structure is missed in a few per cent or more. In 25 cases, 1.3 to 2 times the area moved the energy by 0.02 eV on average (1%), and 0.19 at most. In 27 cases on nine crystalline faces, a slab half as thick again moved it by 0.01 eV on average (1%) and 0.08 at most, but on rutile TiO₂(110) the thickness moved it by up to 0.3 eV (12%).", "doubts": ["Some of these results are doubtful; see the notes after them."], "adsorption_energy_eV": {"r²SCAN+rVV10": -4.07, "rev-vdW-DF2": -3.78, "RPBE-D3": -3.56, "HSE06-D3": null}, "why_null": {"HSE06-D3": "It was run only on the first mesh, which is too coarse for this state."}, "agreement": "The 3 functionals agree on the sign. They span 0.51 eV, or 13% of r²SCAN+rVV10's value.", "energy_from_the_free_adsorbate_on_the_first_mesh_which_is_too_coarse_eV": {"r²SCAN+rVV10": -4.31, "rev-vdW-DF2": -4.02, "RPBE-D3": -3.8, "HSE06-D3": -3.76}, "in_r²SCAN+rVV10": {"geometry": {"about": "A bond here is a distance within 0.4 Å of the sum of two covalent radii, or 0.3 Å with H.", "binding": "Its Si is bonded to 2 O of the surface.", "bonds_to_the_surface": {"adsorbate Si (which had bonds to 2 H) to surface O (which had bonds to 2 Ti)": {"ang": [1.67, 1.67], "bond_index_ICOBI": [0.76, 0.76]}}, "height_of_its_lowest_Si_over_the_outermost_O_ang": 0.86, "its_most_changed_bonds_free_and_adsorbed_ang": {"Si–H": [[1.523, 1.478], [1.523, 1.486]]}, "angles_free_and_adsorbed_deg": {"at its bonded Si": [[90.8], [111.2]]}, "largest_move_in_the_slab_but_for_H_ang": {"O": 0.47}, "shortest_distance_to_its_periodic_images_ang": 7.95}, "parts_of_the_energy_on_the_first_mesh_eV": {"straining_the_slab": 3.87, "straining_the_adsorbate": 0.28, "joining_the_two_in_those_shapes": -8.46}, "rVV10's_term_within_the_whole_eV": -0.2, "bader_charges_e": {"net_on_the_adsorbate's_atoms": 1.67, "at_its_closest_bonds_before_and_after": {"adsorbate Si (which had bonds to 2 H)": [1.39, 3.08], "surface O (which had bonds to 2 Ti)": [-1.04, -1.48]}}, "dipole_of_the_free_adsorbate_debye": 0.19, "shift_of_the_vacuum_level_on_adsorption_eV": -0.68, "vibrations": {"about": "Harmonic and unscaled. The slab is fixed but for atoms bonded to the adsorbate (unless 6.5 or more times as heavy as their partner), so some modes are partly the slab's. The zero-point change is with all of it fixed. The adsorbed list has only modes with over 12% of their kinetic energy on the adsorbate, so it may lack the Si–O stretching against the surface, in which mostly the slab's lighter atom moves. Modes against the surface are rough, and those under 100 cm⁻¹ aren't listed.", "free_per_cm": [2041, 2038, 1010], "adsorbed_per_cm": [2243, 2185, 989, 935, 835, 826, 793, 694, 420, 364, 246, 210, 134], "change_of_zero_point_energy_on_adsorption_eV": 0.24}, "structure": {"about": "In Å, from the slab's nearest atom, with z along the outward normal.", "cell_ang": [[11.325, 0.0, 0.0], [0.0, 10.247, 0.0], [0.0, 0.0, 30.0]], "adsorbate": ["Si -1.44 0.27 0.80", "H -1.44 1.69 1.23", "H -1.44 -0.64 1.97"], "nearest_atoms_of_the_slab": ["O 0.00 0.00 0.00", "O -2.87 0.00 0.00", "O -1.44 1.62 -1.53", "O -1.44 -2.11 -0.77", "Ti -1.44 3.59 -0.96", "O -3.32 3.07 -0.79", "O 0.44 3.07 -0.79", "Ti 0.47 -1.63 -1.01", "Ti -3.34 -1.63 -1.01", "Ti 0.45 1.33 -1.70", "Ti -3.32 1.33 -1.70", "O -1.44 5.20 -0.11", "O 0.52 -0.58 -2.43", "O -3.39 -0.59 -2.43"]}}, "orbital_levels_from_the_vacuum_eV": {"about": "A thin slab's edges differ from a thick crystal's, and may be those of either face. An empty level within 1.2 eV of the vacuum is left out.", "r²SCAN+rVV10": {"clean_slab_over_the_whole_zone": {"highest_filled": -7.73, "lowest_empty": -4.96}, "free_adsorbate": {"highest_filled": -6.02, "lowest_empty": -3.78}, "clean_slab_on_the_mesh": {"highest_filled": -7.85, "lowest_empty": -4.96}, "with_the_adsorbate_on_the_mesh": {"highest_filled": -4.45, "lowest_empty": -4.18, "shares_of_those_on_the_adsorbate": [0.0, 0.0]}}, "HSE06": {"clean_slab_over_the_whole_zone": {"highest_filled": -8.46, "lowest_empty": -4.55}, "free_adsorbate": {"highest_filled": -6.49, "lowest_empty": -3.48}, "clean_slab_on_the_mesh": {"highest_filled": -8.58, "lowest_empty": -4.55}, "with_the_adsorbate_on_the_mesh": {"highest_filled": -4.2, "lowest_empty": -3.78, "shares_of_those_on_the_adsorbate": [0.0, 0.0]}}}, "notes_on_the_results": {"doubts": ["In HSE06, the DFT code gave the warning gap_may_close for the slab with the adsorbate.", "With the adsorbate the slab has little or no gap in r²SCAN+rVV10, so the energy may depend more than usual on the cell, the mesh and the functional."]}, "runs_below": "They are those on the slab with its adsorbate, and any that ran out of memory. The references' had like inputs, and are left out with their warnings. The first steps were stopped after six on purpose, which the DFT code can call a failure.", "run_times": ["search for poses with the learned potential PET-MAD-S 1.6.0 and D3 (147 atoms): 866 s on 16 vCPUs (AMD EPYC).", "r²SCAN+rVV10 first steps from several poses in the DFT code (147 atoms): 605 s on 8 vCPUs (Intel Xeon).", "r²SCAN+rVV10 relaxation (147 atoms): 58 s on 8 vCPUs (AMD EPYC).", "r²SCAN+rVV10 forces at displaced structures, for vibrations, in the DFT code (147 atoms): 1,110 s on 8 vCPUs (AMD EPYC).", "r²SCAN+rVV10 single point (147 atoms): 440 s on 8 vCPUs (AMD EPYC).", "rev-vdW-DF2 and RPBE single points (147 atoms): 99 s on 8 vCPUs (Intel Xeon).", "HSE06 single point (147 atoms): 1,737 s on 8 vCPUs (Intel Xeon).", "r²SCAN+rVV10 single point (147 atoms): 339 s on 16 vCPUs (AMD EPYC).", "rev-vdW-DF2 single point (147 atoms): 87 s on 16 vCPUs (AMD EPYC).", "RPBE single point (147 atoms): 91 s on 16 vCPUs (Intel Xeon)."]}